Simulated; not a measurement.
{"formula": "C4H6ClLiO6", "space_group": "P-1", "property": "band gap under pressure", "method": {"name": "r²SCAN+rVV10, from cells of slightly less and more volume with the shape and atoms relaxed, at 0 K", "program": "dft", "known_error": "In our tests of r²SCAN on nine mostly stiff crystals without moments, the gap's dE/d ln V was on average 1.0 eV from the measured one and its dE/dP 7 meV per GPa, though a soft crystal's error per GPa can be many times that."}, "notes": ["Its molecules, chains or layers are only weakly bound to one another, so the modulus, and any slope per GPa, is rough.", "The remaining notes are on the crystal's structure and ground state.", "The gap in r²SCAN+rVV10 is typically 20 to 30% too narrow, by our tests."], "caution": "Some of these results are doubtful; see the notes after them.", "structure": {"cell": {"a": 4.95, "b": 7.868, "c": 9.58, "alpha": 88.69, "beta": 81.65, "gamma": 73.31}, "sites": [["Li", "2i", 0.0702, 0.1236, 0.4063], ["H", "2i", -0.0015, 0.2229, 0.0316], ["H", "2i", 0.0212, 0.4683, 0.8745], ["H", "2i", 0.1891, 0.3955, 0.6252], ["H", "2i", 0.3311, 0.0861, 0.9445], ["H", "2i", 0.3895, 0.3788, 0.8855], ["H", "2i", 0.4621, 0.209, 0.6644], ["C", "2i", 0.0572, 0.171, 0.706], ["C", "2i", 0.1394, 0.1927, 0.9319], ["C", "2i", 0.2039, 0.3504, 0.8544], ["C", "2i", 0.2441, 0.2903, 0.7007], ["O", "2i", 0.0108, 0.8781, 0.1643], ["O", "2i", 0.0303, 0.8844, 0.3926], ["O", "2i", 0.1848, 0.7171, 0.7022], ["O", "2i", 0.3371, 0.4606, 0.3497], ["O", "2i", 0.4485, 0.1468, 0.3584], ["O", "2i", 0.4919, 0.2879, 0.1383], ["Cl", "2i", 0.4806, 0.7026, 0.7151]], "relaxed_in": "r²SCAN+rVV10", "starting_structure": "a measured one from the Crystallography Open Database"}, "values": {"gap_slope_with_pressure_meV_per_GPa": 46.2, "gap_slope_with_log_volume_eV": -0.71, "least_direct_gap_slope_with_log_volume_eV": -1.09, "hydrostatic_bulk_modulus_GPa": 15.4}, "ground_state": {"method": "r²SCAN+rVV10", "program": "dft", "energy_above_hull_meV_per_atom": 595, "band_gap_eV": 5.7, "magnetic_order": "none"}, "notes_on_the_results": {"notes": ["With 2% less and more volume (steps of 0.02 in ln V), and the shape and atoms relaxed, the pressure changes by +0.33 and −0.28 GPa, which is a bulk modulus of 15.4 GPa. Each 1% of volume changes a by 0.27%, b by 0.28% and c by 0.34%, and the angles too.", "The r²SCAN+rVV10 gap changes by +12 meV when squeezed and by −17 meV when stretched, so dE/d ln V is −0.71 eV and dE/dP is 46.2 meV per GPa.", "The least direct gap changes by +22 meV when squeezed and by −22 meV when stretched, so its dE/d ln V is −1.09 eV and its dE/dP is 70.5 meV per GPa.", "A slope of under 1 eV in the volume is within the method's error, so even its sign is unsure."]}, "run_times": {"this_property": ["r²SCAN+rVV10 relaxation in a fixed cell, 11 runs (36 atoms, 112 k-points): from 17 s (1 step) to 59 s (8 steps) on 16 vCPUs (AMD EPYC), summing to 7.2 min.", "r²SCAN+rVV10 single point with band energies, 3 runs (36 atoms, 30 k-points, bands at 69 k-points): 11 to 15 s each on 16 vCPUs (AMD EPYC), summing to 40 s.", "Together these used 2.1 vCPU-hours."]}}